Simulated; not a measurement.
{"formula": "Hf2NiSi", "space_group": "P2_1/m", "property": "Bader charges", "method": {"name": "r²SCAN, with Bader's analysis of the density", "program": "our DFT code", "known_error": "In our tests on over 100 crystals, our DFT code's and VASP's mean charges of an element differed by 0.01 e in the median, and by about 0.3 e at most, in perchlorates, where our DFT code's match a calculation with all the electrons."}, "notes": ["A Bader charge is not an oxidation state: in a salt it's usually smaller, and in an alloy it also counts how the atoms share the space.", "Our own script averages the atoms' charges, and gives any maximum of the density on a bond between two like atoms of a non-metal or metalloid to those atoms.", "Electrons between the atoms, as in an electride, count as an atom's unless the density has a maximum there.", "The values leave out spin–orbit coupling."], "values": {"mean_charges_e": {"Hf": 1.52, "Ni": -1.61, "Si": -1.42}, "mean_basin_volumes_Å3": {"Hf": 14.6, "Ni": 18.0, "Si": 20.1}}, "structure": {"cell": {"a": 5.275, "b": 3.63, "c": 7.472, "beta": 109.8}, "sites": [["Hf", "2e", 0.2051, 0.25, 0.4191], ["Hf", "2e", 0.726, 0.25, 0.9344], ["Ni", "2e", 0.1421, 0.25, 0.793], ["Si", "2e", 0.6388, 0.25, 0.2889]], "relaxed_in": "r²SCAN", "starting_structure": "a calculated one from the Alexandria database"}, "ground_state": {"method": "r²SCAN", "program": "our DFT code", "energy_above_hull_meV_per_atom": 52, "magnetic_order": "none"}, "run_times": {"this_property": ["Our DFT code, r²SCAN single point with Bader charges (8 atoms, 630 k-points): 22 s on 16 vCPUs (AMD EPYC)."]}}